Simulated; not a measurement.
{"material": "amorphous Sb₃₆Ge₃₄Te₃₀", "family": "selector and phase-change alloys", "design": {"base": "Ge", "second": "Sb", "second_percent": 36, "third": "Te", "third_percent": 30, "fourth": null, "fourth_percent": 0}, "nominal_atomic_percent": {"Ge": 34.0, "Sb": 36.0, "Te": 30.0}, "method": "One cell of this glass, which learned potentials quenched from the melt and DFT then relaxed. One cell's values scatter about the glass's. The melts were cooled under a load, which was chosen to bring six trial glasses near their measured densities. So fast a quench leaves more disorder than a real glass has, and the composition may really crystallise or unmix. VASP then calculated the cells in r²SCAN+rVV10 at one k-point, without spin. A cell counts as relaxed if no force is over 0.15 eV/Å. A learned potential proposes how the ions follow a strain or a field, and directions in which it slides are pinned. That can leave one cell's modulus a fifth too high. The moduli are Voigt's averages, an upper bound. Neighbours are counted within 0.4 Å of the sum of their covalent radii but not across four-membered rings, and their means are over the atoms. The mean bond length averages each kind of bond's median. The formation energy is from the elements' crystals and molecules, whose runs had their own cutoff and k-meshes, with no correction. The electrons' responses are plain r²SCAN's. The spectrum is of independent electrons on a finer mesh, with the empty bands raised by HSE06's shift. Tauc's line is fitted where α is 100,000 to 400,000 per cm. The index is at 1550 nm, from that spectrum alone. The index leaves out the defects' absorption, below the Tauc gap or under 0.25 eV in r²SCAN. A nearly gapless cell's index can be a fifth from the others'.", "check_against_measurements": {"summary": "Against measurements on chalcogenide films and glasses, this method's mean error, and its root-mean-square error in a change, were: density 3% low and 4% (32 cases, and 1 with no value); Young's modulus 14% low and 20% (32 cases); index 7% high and 11% (18 cases); dielectric constant κ 4% high and 24% (8 cases, and 2 with no value); Tauc gap 22% low and 29% (27 cases). Over amorphous materials of all sorts, they were 1% high and 2% for 50 bond lengths, and 1% high and 13% for 53 coordination numbers. Between like materials the Tauc gap did no better than predicting no change. There were too few cases to judge dielectric constant κ. No formation energy or thermal conductivity was compared.", "properties": {"density": {"bar": "met", "least_change_taken_as_resolved": "10%"}, "Young's modulus": {"bar": "missed, with an error in a change of 20%, against a bar of 13% and 44% for predicting no change", "least_change_taken_as_resolved": "22%"}, "refractive index": {"bar": "missed, with an error in a change of 11%, against a bar of 3.5% and 22% for predicting no change", "least_change_taken_as_resolved": "13%"}, "mean bond length": {"bar": "missed, with an error in a change of 2.7% among films, against a bar of 2% and 22% for predicting no change", "least_change_taken_as_resolved": "4%"}, "mean coordination number": {"bar": "missed, with an error in a change of 13% (15% among films), against a bar of 10% and 69% for predicting no change", "least_change_taken_as_resolved": "17%"}}, "failed": {"Tauc gap, between like materials": "an error in a change of 29%, against a bar of 9% and 24% for predicting no change"}}, "atoms_in_the_cell": {"Ge": 34, "Sb": 36, "Te": 30}, "density_g_per_cm3": 5.779, "youngs_modulus_gpa": 36.804, "mean_coordination": 3.22, "mean_bond_length_angstrom": 2.741, "formation_energy_ev_per_atom": 0.1, "bulk_modulus_gpa": 23.772, "shear_modulus_gpa": 14.817, "failures": [], "structure_from_the_learned_potential": {"cubic_cell_side_angstrom": 14.465, "positions_angstrom": {"Ge": [[1.5, 8.186, 0.616], [8.881, 0.261, 2.368], [10.07, 14.257, 0.248], [4.191, 13.191, 13.508], [7.469, 0.096, 5.891], [2.229, 4.689, 5.857], [13.914, 3.194, 9.262], [6.373, 14.006, 10.482], [1.307, 6.954, 2.851], [5.241, 7.139, 0.408], [3.584, 0.292, 5.346], [13.719, 6.106, 3.856], [12.058, 2.404, 10.788], [6.484, 14.299, 2.159], [13.179, 13.541, 2.26], [7.953, 11.277, 1.019], [3.248, 3.243, 0.289], [4.83, 2.527, 12.842], [3.612, 11.031, 4.686], [4.397, 0.404, 11.658], [8.24, 9.186, 14.228], [13.75, 4.543, 14.23], [12.099, 8.277, 0.218], [8.533, 7.312, 1.382], [1.795, 2.288, 9.136], [6.458, 13.018, 0.047], [12.74, 12.865, 9.372], [2.729, 4.582, 9.605], [7.464, 7.641, 3.582], [3.458, 5.819, 7.601], [14.345, 5.461, 6.135], [10.308, 11.842, 0.543], [13.56, 4.203, 2.316], [6.434, 13.703, 7.994]], "Sb": [[6.067, 6.287, 7.29], [7.735, 11.133, 3.694], [13.992, 7.476, 7.858], [8.653, 5.586, 11.653], [3.008, 4.887, 3.306], [4.875, 8.041, 2.943], [8.703, 4.375, 9.024], [8.13, 14.152, 12.702], [8.525, 3.693, 5.449], [2.912, 10.831, 13.175], [8.73, 2.916, 2.667], [1.044, 12.296, 1.705], [9.542, 1.845, 10.089], [6.403, 5.374, 4.529], [11.674, 2.461, 2.813], [5.919, 2.265, 5.603], [8.573, 8.83, 5.675], [5.885, 11.356, 10.803], [2.087, 14.374, 10.472], [6.535, 7.281, 10.639], [7.156, 11.119, 8.289], [4.83, 4.769, 11.263], [0.928, 11.263, 7.633], [1.954, 8.696, 4.767], [12.457, 0.955, 0.483], [11.658, 7.777, 3.855], [10.909, 6.238, 1.51], [11.613, 11.465, 2.823], [10.533, 12.492, 8.007], [0.676, 0.205, 13.063], [5.759, 13.071, 4.369], [10.625, 9.938, 13.111], [5.909, 8.884, 12.97], [2.348, 8.211, 7.757], [3.061, 11.018, 10.338], [9.233, 11.628, 10.418]], "Te": [[10.354, 6.534, 6.051], [13.868, 9.703, 5.688], [1.661, 12.896, 4.622], [14.078, 7.097, 13.388], [1.193, 3.21, 12.917], [1.79, 2.15, 6.477], [0.261, 5.559, 10.128], [9.346, 8.986, 9.264], [1.151, 2.759, 2.893], [13.789, 10.53, 9.901], [0.206, 11.753, 13.321], [11.537, 3.896, 12.939], [14.237, 13.883, 7.543], [12.466, 14.351, 11.597], [7.058, 5.324, 0.584], [12.716, 3.582, 6.969], [2.86, 8.226, 10.652], [3.848, 13.442, 7.663], [7.429, 2.346, 13.324], [2.812, 0.067, 0.846], [4.246, 10.624, 2.068], [5.691, 2.279, 2.647], [5.56, 9.0, 6.454], [12.98, 0.544, 4.441], [10.381, 0.841, 7.606], [3.25, 5.904, 13.771], [10.876, 7.057, 10.676], [13.802, 9.51, 1.847], [6.105, 3.201, 8.943], [9.752, 13.103, 4.317]]}}, "structure_relaxed_by_dft": {"cubic_cell_side_angstrom": 14.532, "positions_angstrom": {"Ge": [[1.589, 8.257, 0.745], [8.982, 0.321, 2.339], [10.128, 14.409, 0.167], [4.307, 13.259, 13.454], [7.492, 0.137, 5.986], [2.249, 4.71, 5.959], [13.947, 3.216, 9.29], [6.439, 13.905, 10.419], [1.393, 6.954, 2.954], [5.309, 7.159, 0.485], [3.625, 0.448, 5.26], [13.791, 6.121, 3.787], [12.107, 2.387, 10.827], [6.566, 14.421, 2.054], [13.27, 13.683, 2.273], [8.036, 11.366, 1.011], [3.263, 2.872, 0.246], [4.931, 2.423, 12.797], [3.7, 11.258, 4.693], [4.477, 0.341, 11.518], [8.356, 9.216, 14.351], [13.868, 4.57, 14.272], [12.244, 8.331, 0.417], [8.602, 7.34, 1.449], [1.815, 2.394, 9.207], [6.589, 13.112, 14.455], [12.59, 12.852, 9.32], [2.718, 4.757, 9.682], [7.578, 7.78, 3.654], [3.528, 5.94, 7.644], [14.387, 5.466, 6.093], [10.398, 11.983, 0.559], [13.764, 4.18, 2.272], [6.366, 13.558, 7.929]], "Sb": [[6.151, 6.671, 7.346], [7.798, 11.248, 3.718], [13.877, 7.471, 7.815], [8.549, 5.552, 11.659], [3.133, 4.926, 3.454], [4.944, 8.107, 3.038], [8.556, 4.323, 8.998], [8.3, 14.181, 12.524], [8.536, 3.722, 5.503], [3.033, 10.887, 13.176], [8.548, 2.956, 2.672], [1.028, 12.321, 1.743], [9.567, 1.866, 10.131], [6.497, 5.542, 4.641], [11.706, 2.556, 2.667], [5.982, 2.39, 6.113], [9.071, 8.996, 5.499], [6.217, 11.221, 10.764], [2.134, 14.464, 10.359], [6.388, 7.289, 10.763], [7.127, 10.894, 8.062], [4.668, 4.906, 11.571], [0.899, 11.276, 7.827], [1.858, 8.891, 4.781], [12.537, 0.957, 0.424], [11.705, 7.835, 3.982], [10.97, 6.268, 1.61], [11.679, 11.601, 2.864], [10.237, 12.437, 8.205], [0.625, 0.155, 13.012], [5.798, 13.236, 4.303], [10.776, 9.96, 13.28], [5.989, 8.958, 13.124], [2.157, 8.221, 7.759], [3.26, 10.964, 10.332], [9.377, 11.441, 10.809]], "Te": [[10.523, 6.572, 6.206], [13.802, 9.76, 5.829], [1.689, 13.053, 4.586], [14.2, 7.152, 13.529], [1.151, 3.188, 12.914], [1.775, 2.167, 6.527], [0.169, 5.611, 10.126], [9.345, 8.964, 9.257], [1.398, 2.761, 2.757], [13.651, 10.562, 9.966], [0.275, 11.77, 13.371], [11.614, 3.862, 13.022], [14.055, 13.767, 7.405], [12.487, 14.343, 11.564], [7.147, 5.324, 0.647], [12.761, 3.574, 6.97], [2.627, 8.248, 10.745], [3.771, 13.567, 7.575], [7.499, 2.306, 13.277], [2.848, 0.006, 0.743], [4.331, 10.67, 2.078], [5.642, 2.304, 2.519], [5.221, 9.314, 6.574], [13.065, 0.748, 4.379], [10.302, 0.715, 7.683], [3.295, 5.778, 14.015], [10.787, 7.11, 10.846], [14.015, 9.596, 2.021], [6.081, 2.88, 9.015], [9.791, 13.242, 4.352]]}}, "run_times": ["melt and quench on a learned NEP in LAMMPS, and an anneal on PET-MAD-S 1.6, 6 runs (100 atoms): 1,065 to 1,153 s each on 4 vCPUs (AMD EPYC).", "r²SCAN+rVV10 relaxation in VASP, 6 runs (100 atoms): 576 to 2,291 s each on 16 vCPUs (AMD EPYC).", "r²SCAN response to a field in VASP, with no result, 3 runs: 60 to 96 s each on 16 vCPUs (AMD EPYC, Intel Xeon).", "r²SCAN+rVV10 elastic constants in VASP, 6 runs (100 atoms): 758 to 3,307 s each on 16 vCPUs (AMD EPYC, Intel Xeon).", "HSE06 levels in VASP, 4 runs (100 atoms): 146 to 217 s each on 16 vCPUs (AMD EPYC, Intel Xeon).", "r²SCAN optical spectrum in VASP, 4 runs (100 atoms): 316 to 713 s each on 16 vCPUs (AMD EPYC, Intel Xeon).", "r²SCAN response to a field in VASP (100 atoms): 1,866 s on 16 vCPUs (Intel Xeon).", "r²SCAN+rVV10 force constants in VASP (100 atoms): 480 s on 16 vCPUs (Intel Xeon)."]}